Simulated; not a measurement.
{"material": "PbZr₀.₂₅Sn₀.₇₅O₃/SrHf₀.₇₅Sn₀.₂₅O₃ on KTaO₃(001)", "family": "junctions of perovskite oxides", "design": {"substrate": "KTaO3", "face": "001", "first": "PbZr0.25Sn0.75O3", "second": "SrHf0.75Sn0.25O3"}, "junction": "PbZr₀.₂₅Sn₀.₇₅O₃/SrHf₀.₇₅Sn₀.₂₅O₃ on KTaO₃(001)", "structure": "perovskite", "substrate": "KTaO₃", "face": "(001)", "method": {"program": "dft", "version": "0.2.0 for most permittivities and relaxations of superlattices", "settings": "PAW at 520 eV. Each layer is relaxed in r²SCAN as a strained bulk crystal. Its band edges are those of a dielectric-dependent hybrid, which is PBE0 with its share of exact exchange set once to the inverse of the layer's electronic permittivity in r²SCAN. r²SCAN adds the shifts from a finer k-mesh and from spin–orbit coupling. The potentials at the atoms of an r²SCAN superlattice line up the two layers, whose middles are held while the interfaces relax, and the barriers are the mean of its two interfaces'."}, "check_against_measurements": {"summary": "The barrier for holes was compared with five measured junctions (Schafranek et al., 2011; Treske et al., 2015; Baniecki et al., 2017; Kim et al., 2019; Hoffmann et al., 2026), which are too few for a verdict. Two of the five are photoemission values that their authors think 0.3 and 0.4 eV too small, and two more junctions were left out since laboratories disagree. Its mean error was 0.58 eV in a value, more than the measured values' mean size of 0.34 eV, and 0.43 eV in a change between two junctions, which beats predicting no change (0.73 eV) only through one of the five. Two barriers calculated as 1.1 eV were measured as 0.16 and 0.30 eV, and one calculated as −0.54 eV as 0.15 eV. HSE06, which hadn't been chosen beforehand, did better on the same five, with 0.37 eV in a value and 0.16 eV in a change. The barrier for electrons did worse than predicting no change, with a mean error of 1.2 eV on six junctions, whose values were derived from valence offsets and gaps, or from tunnelling fits that their authors call underestimates (Kim et al., 2017 and 2019; Cho et al., 2021). Alloys and the gaps are unchecked.", "properties": {"barrier for holes": {"bar": "missed, with too few cases, an error in a change of 0.43 eV, against a bar of 0.35 and 0.73 for predicting no change, and an error in a value of 0.58 eV, against a bar of 0.17", "least_change_taken_as_resolved": "0.75 eV"}}, "failed": {"barrier for electrons": "an error in a change of 0.83 eV, against a bar of 0.13 and 0.27 for predicting no change"}}, "warnings": "An alloy is one small ordered cell, the interfaces are undoped, and the atoms don't vibrate. Whether a layer could be grown, or would relax its strain, separate or take another structure, is untested. Each bulk layer keeps a centre of inversion, so a ferroelectric is calculated unpolarised. The superlattice's free planes can polarise. In five junctions with a titanate, barring their moves in the plane changed the r²SCAN line-up by up to 0.05 eV. Relaxed in the DFT code's r²SCAN, eleven alloys' lattice constants lay from 0.1% below to 0.8% above the interpolated ones, so an alloy's strains can be out by that much. Two B cations in equal amounts are in rock-salt order, whose gap may be far from a random alloy's. The layers share an AO plane at one interface and a BO₂ plane at the other, and the barriers are the mean of the two. Those planes leave no charge even where the cations' valences differ, so any electron gas is left out.", "definitions": "The barrier for electrons is the second layer's conduction edge less the first's, and that for holes is the first's valence edge less the second's. Of the four methods, the last is the result, and the only one that the check against measurements speaks of. The substrate only sets the lattice in the plane. Strain is positive under tension, against a lattice that in an alloy is interpolated linearly between calculated ones.", "barriers_from_the_first_layer_into_the_second_eV": {"r²SCAN": {"electrons": 1.707, "holes": 0.527}, "HSE06": {"electrons": 1.908, "holes": 0.807}, "dielectric-dependent hybrid": {"electrons": 2.1, "holes": 1.161}, "that hybrid with spin–orbit coupling": {"electrons": 2.41, "holes": 1.091}}, "calculated_alignment": "straddling (type I)", "layers": [{"material": "PbZr₀.₂₅Sn₀.₇₅O₃", "is_an_ordered_model_of_an_alloy": true, "strains_along_the_cell_vectors_in_the_plane_percent": [-2.39, -2.39], "principal_strains_in_the_plane_percent": [-2.39, -2.39], "strain_along_the_growth_percent": 2.67, "mean_bonds_A": {"Zr–O": 2.081, "Sn–O": 2.056}, "mean_B_O_B_angles_degrees": {"in the plane": 156.6, "across the plane": 166.9}, "electronic_permittivity_r2scan": 5.62, "share_of_exact_exchange": 0.178, "orbitals_of_the_edges_r2scan": {"valence": {"O 2s": 0.007, "O 2p": 0.707, "Sn 5p": 0.009, "Pb 6s": 0.266, "Pb 6p": 0.01}, "conduction": {"O 2s": 0.136, "O 2p": 0.058, "Zr 4d": 0.014, "Pb 6p": 0.786}}, "gap_eV": {"r²SCAN": 2.876, "HSE06": 3.469, "dielectric-dependent hybrid": 3.647, "that hybrid with spin–orbit coupling": 3.321}, "structure_before_relaxing_A": {"symbols": ["O", "O", "O", "O", "O", "O", "O", "O", "O", "O", "O", "O", "Zr", "Sn", "Sn", "Sn", "Pb", "Pb", "Pb", "Pb"], "cell": [[5.643, 0.0, 0.0], [0.0, 5.643, 0.0], [0.0, 0.0, 8.294372]], "positions": [[1.269675, 1.551825, -0.207374], [4.091175, 1.269675, 0.207374], [1.551825, 4.373325, -0.207374], [4.373325, 4.091175, 0.207374], [0.28213, 0.0, 2.073593], [2.53937, 2.8215, 2.073593], [1.551825, 1.269675, 4.35456], [4.373325, 1.551825, 3.939812], [1.269675, 4.091175, 4.35456], [4.091175, 4.373325, 3.939812], [-0.28213, 0.0, 6.220779], [3.10363, 2.8215, 6.220779], [0.0, 0.0, 0.0], [2.8215, 2.8215, 0.0], [0.0, 0.0, 4.147186], [2.8215, 2.8215, 4.147186], [2.8215, 0.0, 2.073593], [0.0, 2.8215, 2.073593], [2.8215, 0.0, 6.220779], [0.0, 2.8215, 6.220779]]}, "structure_after_relaxing_A": {"symbols": ["O", "O", "O", "O", "O", "O", "O", "O", "O", "O", "O", "O", "Zr", "Sn", "Sn", "Sn", "Pb", "Pb", "Pb", "Pb"], "cell": [[5.643, 0.0, 0.0], [0.0, 5.643, 0.0], [0.047371, -0.045472, 8.393643]], "positions": [[1.206014, 1.643855, 8.241657], [3.941278, 1.148387, -0.002433], [1.749093, 4.449141, 8.396076], [4.484356, 3.953673, 0.151986], [0.166457, 0.136064, 2.126049], [2.643855, 2.619709, 2.115267], [1.722504, 1.10337, 4.361227], [4.552962, 1.687882, 4.19515], [1.137409, 3.909647, 4.198493], [3.967867, 4.494158, 4.032416], [5.523914, -0.181536, 6.267595], [3.046516, 2.977819, 6.278376], [0.0, 0.0, -0.0], [2.8215, 2.8215, -0.0], [0.023685, -0.022736, 4.196822], [2.845185, 2.798764, 4.196822], [2.782329, 0.055588, 2.093343], [0.073309, 2.771161, 2.13577], [2.908042, -0.10106, 6.3003], [-0.025939, 2.826367, 6.257873]]}}, {"material": "SrHf₀.₇₅Sn₀.₂₅O₃", "is_an_ordered_model_of_an_alloy": true, "strains_along_the_cell_vectors_in_the_plane_percent": [-2.13, -2.13], "principal_strains_in_the_plane_percent": [-2.13, -2.13], "strain_along_the_growth_percent": 2.23, "mean_bonds_A": {"Hf–O": 2.063, "Sn–O": 2.049}, "mean_B_O_B_angles_degrees": {"in the plane": 154.2, "across the plane": 175.3}, "electronic_permittivity_r2scan": 4.02, "share_of_exact_exchange": 0.249, "orbitals_of_the_edges_r2scan": {"valence": {"O 2p": 0.98, "Hf 5p": 0.009, "Hf 4f": 0.01}, "conduction": {"O 2s": 0.137, "O 2p": 0.111, "Hf 6s": 0.016, "Hf 5d": 0.365, "Sn 5s": 0.368}}, "gap_eV": {"r²SCAN": 5.11, "HSE06": 6.184, "dielectric-dependent hybrid": 6.909, "that hybrid with spin–orbit coupling": 6.822}, "structure_before_relaxing_A": {"symbols": ["O", "O", "O", "O", "O", "O", "O", "O", "O", "O", "O", "O", "Hf", "Hf", "Hf", "Sn", "Sr", "Sr", "Sr", "Sr"], "cell": [[5.643, 0.0, 0.0], [0.0, 5.643, 0.0], [0.0, 0.0, 8.260179]], "positions": [[1.269675, 1.551825, -0.206513], [4.091175, 1.269675, 0.206513], [1.551825, 4.373325, -0.206513], [4.373325, 4.091175, 0.206513], [0.282138, 0.0, 2.065045], [2.539362, 2.8215, 2.065045], [1.551825, 1.269675, 4.336603], [4.373325, 1.551825, 3.923576], [1.269675, 4.091175, 4.336603], [4.091175, 4.373325, 3.923576], [-0.282138, 0.0, 6.195134], [3.103638, 2.8215, 6.195134], [0.0, 0.0, 0.0], [2.8215, 2.8215, 0.0], [0.0, 0.0, 4.13009], [2.8215, 2.8215, 4.13009], [2.8215, 0.0, 2.065045], [0.0, 2.8215, 2.065045], [2.8215, 0.0, 6.195134], [0.0, 2.8215, 6.195134]]}, "structure_after_relaxing_A": {"symbols": ["O", "O", "O", "O", "O", "O", "O", "O", "O", "O", "O", "O", "Hf", "Hf", "Hf", "Sn", "Sr", "Sr", "Sr", "Sr"], "cell": [[5.643, 0.0, 0.0], [-0.0, 5.643, 0.0], [-0.001177, -0.01494, 8.335532]], "positions": [[1.069652, 1.735476, 8.282224], [3.89259, 1.070743, 0.05049], [1.749232, 4.557317, 8.285042], [4.572171, 3.892584, 0.053308], [0.084239, -0.00038, 2.085285], [2.73563, 2.815472, 2.086628], [1.718342, 1.108585, 4.22376], [4.5263, 1.711487, 4.114194], [1.115522, 3.916574, 4.221338], [3.92348, 4.519475, 4.111772], [5.557584, -0.01456, 6.250247], [2.906193, 2.812589, 6.248904], [0.0, -0.0, -0.0], [2.8215, 2.8215, -0.0], [-0.000589, -0.00747, 4.167766], [2.820911, 2.81403, 4.167766], [2.80328, -0.001783, 2.092382], [0.015818, 2.817285, 2.092458], [2.838543, -0.013157, 6.24315], [-0.016996, 2.810775, 6.243074]]}}], "superlattice": {"thicknesses_A": {"PbZr₀.₂₅Sn₀.₇₅O₃": 23.1, "SrHf₀.₇₅Sn₀.₂₅O₃": 27.1}, "atoms_held": [1, 3, 6, 8, 11, 14, 17, 20, 23, 26, 29, 31, 34, 36, 39, 42, 45, 48, 51, 53, 56, 59, 63, 66, 70, 73, 76, 79, 82, 85, 89, 92, 95, 98, 102, 105, 108, 111, 115, 118], "structure_before_relaxing_A": {"symbols": ["O", "O", "O", "O", "O", "O", "O", "O", "O", "O", "O", "O", "O", "O", "O", "O", "O", "O", "O", "O", "O", "O", "O", "O", "O", "O", "O", "O", "O", "O", "O", "O", "O", "Zr", "Zr", "Zr", "Sn", "Sn", "Sn", "Sn", "Sn", "Sn", "Sn", "Sn", "Pb", "Pb", "Pb", "Pb", "Pb", "Pb", "Pb", "Pb", "Pb", "Pb", "Pb", "O", "O", "O", "O", "O", "O", "O", "O", "O", "O", "O", "O", "O", "O", "O", "O", "O", "O", "O", "O", "O", "O", "O", "O", "O", "O", "O", "O", "O", "O", "O", "O", "O", "O", "O", "O", "O", "O", "O", "Hf", "Hf", "Hf", "Hf", "Hf", "Hf", "Hf", "Hf", "Hf", "Hf", "Sn", "Sn", "Sn", "Sr", "Sr", "Sr", "Sr", "Sr", "Sr", "Sr", "Sr", "Sr", "Sr", "Sr", "Sr", "Sr"], "cell": [[5.643, 0.0, 0.0], [0.0, 5.643, 0.0], [0.126445, -0.173603, 50.172997]], "positions": [[1.285088, 1.515724, 50.021011], [1.206014, 1.643855, 8.241657], [1.253385, 1.598383, 16.6353], [3.988649, 1.102915, 8.39121], [4.03602, 1.057443, 16.784853], [1.701722, 4.494613, 0.002433], [1.749093, 4.449141, 8.396076], [1.796464, 4.403669, 16.789719], [4.531727, 3.908201, 8.545629], [4.579098, 3.862729, 16.939272], [0.166457, 0.136064, 2.126049], [0.213828, 0.090592, 10.519692], [0.261199, 0.04512, 18.913335], [2.643855, 2.619709, 2.115267], [2.691226, 2.574237, 10.50891], [2.738597, 2.528765, 18.902553], [1.722504, 1.10337, 4.361227], [1.769875, 1.057898, 12.75487], [1.817246, 1.012426, 21.148513], [4.552962, 1.687882, 4.19515], [4.600333, 1.64241, 12.588793], [4.647704, 1.596938, 20.982436], [1.137409, 3.909647, 4.198493], [1.18478, 3.864175, 12.592136], [1.232151, 3.818703, 20.985779], [3.967867, 4.494158, 4.032416], [4.015238, 4.448686, 12.426059], [4.062609, 4.403214, 20.819702], [5.523914, 5.461464, 6.267595], [5.571285, 5.415992, 14.661238], [3.046516, 2.977819, 6.278376], [3.093887, 2.932347, 14.672019], [3.141258, 2.886875, 23.065662], [0.0, -0.0, -0.0], [0.047371, 5.597528, 8.393643], [0.094742, 5.552056, 16.787286], [2.868871, 2.776028, 8.393643], [2.916242, 2.730556, 16.787286], [0.023685, 5.620264, 4.196822], [0.071056, 5.574792, 12.590465], [0.118427, 5.52932, 20.984108], [2.845185, 2.798764, 4.196822], [2.892556, 2.753292, 12.590465], [2.939927, 2.70782, 20.984108], [2.782329, 0.055588, 2.093343], [2.8297, 0.010116, 10.486986], [2.877071, -0.035356, 18.880629], [0.073309, 2.771161, 2.13577], [0.12068, 2.725689, 10.529413], [0.168051, 2.680217, 18.923056], [2.908042, 5.54194, 6.3003], [2.955413, 5.496468, 14.693943], [5.617061, 2.826367, 6.257873], [5.664432, 2.780895, 14.651516], [0.068803, 2.735423, 23.045159], [1.200805, 1.621633, 25.113093], [1.199628, 1.606693, 33.448625], [1.198451, 1.591753, 41.784157], [4.022566, 0.94196, 25.216891], [4.021389, 0.92702, 33.552423], [4.020212, 0.91208, 41.887955], [3.89259, 1.070743, 0.05049], [1.880385, 4.443474, 25.115911], [1.879208, 4.428534, 33.451443], [1.878031, 4.413594, 41.786975], [4.702147, 3.763801, 25.219709], [4.70097, 3.748861, 33.555241], [4.699793, 3.733921, 41.890773], [4.572171, 3.892584, 0.053308], [0.214215, 5.513837, 27.251686], [0.213038, 5.498897, 35.587218], [0.211861, 5.483957, 43.92275], [2.865606, 2.686689, 27.253029], [2.864429, 2.671749, 35.588561], [2.863252, 2.656809, 43.924093], [1.848318, 0.979802, 29.390161], [1.847141, 0.964862, 37.725693], [1.845964, 0.949922, 46.061225], [4.656276, 1.582704, 29.280595], [4.655099, 1.567764, 37.616127], [4.653922, 1.552824, 45.951659], [1.245498, 3.787791, 29.387739], [1.244321, 3.772851, 37.723271], [1.243144, 3.757911, 46.058803], [4.053456, 4.390692, 29.278173], [4.052279, 4.375752, 37.613705], [4.051102, 4.360812, 45.949237], [5.688737, 5.514597, 23.081116], [5.68756, 5.499657, 31.416648], [5.686383, 5.484717, 39.75218], [5.685206, 5.469777, 48.087712], [3.036169, 2.683806, 31.415305], [3.034992, 2.668866, 39.750837], [3.033815, 2.653926, 48.086369], [0.129976, 5.514217, 25.166401], [0.128799, 5.499277, 33.501933], [0.127622, 5.484337, 41.837465], [2.951476, 2.692717, 25.166401], [2.950299, 2.677777, 33.501933], [2.949122, 2.662837, 41.837465], [2.8215, 2.8215, -0.0], [0.129387, 5.506747, 29.334167], [0.12821, 5.491807, 37.669699], [0.127033, 5.476867, 46.005231], [2.950887, 2.685247, 29.334167], [2.94971, 2.670307, 37.669699], [2.948533, 2.655367, 46.005231], [2.933256, 5.512434, 27.258783], [2.932079, 5.497494, 35.594315], [2.930902, 5.482554, 43.929847], [0.145794, 2.688502, 27.258859], [0.144617, 2.673562, 35.594391], [0.14344, 2.658622, 43.929923], [2.969696, 5.516, 23.074019], [2.968519, 5.50106, 31.409551], [2.967342, 5.48612, 39.745083], [2.966165, 5.47118, 48.080615], [0.11298, 2.681992, 31.409475], [0.111803, 2.667052, 39.745007], [5.753626, 2.652112, 48.080539]]}, "structure_after_relaxing_A": {"symbols": ["O", "O", "O", "O", "O", "O", "O", "O", "O", "O", "O", "O", "O", "O", "O", "O", "O", "O", "O", "O", "O", "O", "O", "O", "O", "O", "O", "O", "O", "O", "O", "O", "O", "Zr", "Zr", "Zr", "Sn", "Sn", "Sn", "Sn", "Sn", "Sn", "Sn", "Sn", "Pb", "Pb", "Pb", "Pb", "Pb", "Pb", "Pb", "Pb", "Pb", "Pb", "Pb", "O", "O", "O", "O", "O", "O", "O", "O", "O", "O", "O", "O", "O", "O", "O", "O", "O", "O", "O", "O", "O", "O", "O", "O", "O", "O", "O", "O", "O", "O", "O", "O", "O", "O", "O", "O", "O", "O", "O", "Hf", "Hf", "Hf", "Hf", "Hf", "Hf", "Hf", "Hf", "Hf", "Hf", "Sn", "Sn", "Sn", "Sr", "Sr", "Sr", "Sr", "Sr", "Sr", "Sr", "Sr", "Sr", "Sr", "Sr", "Sr", "Sr"], "cell": [[5.643, 0.0, 0.0], [0.0, 5.643, 0.0], [0.126445, -0.173603, 50.172997]], "positions": [[1.220274, 1.563559, 50.007052], [1.206014, 1.643855, 8.241657], [1.249788, 1.603192, 16.651067], [3.988649, 1.102915, 8.39121], [4.035689, 1.056768, 16.787417], [1.762089, 4.5605, -0.042202], [1.749093, 4.449141, 8.396076], [1.800112, 4.407408, 16.789992], [4.531727, 3.908201, 8.545629], [4.586659, 3.855916, 16.936373], [0.168249, 0.116958, 2.135257], [0.213828, 0.090592, 10.519692], [0.250578, 0.039975, 18.916715], [2.69838, 2.663118, 2.113938], [2.691226, 2.574237, 10.50891], [2.746614, 2.543709, 18.906036], [1.726773, 1.102026, 4.354156], [1.769875, 1.057898, 12.75487], [1.826432, 1.001471, 21.145427], [4.558867, 1.687762, 4.196075], [4.600333, 1.64241, 12.588793], [4.637271, 1.593416, 20.985167], [1.142697, 3.909143, 4.202274], [1.18478, 3.864175, 12.592136], [1.232956, 3.828475, 20.998375], [3.973836, 4.491575, 4.039758], [4.015238, 4.448686, 12.426059], [4.043928, 4.423084, 20.887461], [5.530028, 5.466644, 6.270586], [5.571285, 5.415992, 14.661238], [3.043636, 2.971026, 6.280367], [3.093887, 2.932347, 14.672019], [3.07222, 2.795475, 23.065008], [0.003272, -0.004697, 0.005754], [0.047371, 5.597528, 8.393643], [0.094412, 5.550555, 16.789481], [2.868871, 2.776028, 8.393643], [2.917356, 2.731585, 16.789265], [0.027328, 5.619099, 4.202687], [0.071056, 5.574792, 12.590465], [0.114185, 5.533223, 20.988737], [2.847863, 2.796364, 4.198977], [2.892556, 2.753292, 12.590465], [2.935788, 2.713229, 20.987105], [2.782927, 0.039463, 2.090501], [2.8297, 0.010116, 10.486986], [2.876088, -0.034271, 18.908497], [0.057105, 2.774594, 2.138344], [0.12068, 2.725689, 10.529413], [0.167965, 2.674619, 18.918115], [2.907354, 5.541963, 6.299533], [2.955413, 5.496468, 14.693943], [5.620374, 2.824559, 6.260212], [5.664432, 2.780895, 14.651516], [0.06758, 2.745548, 23.063147], [1.213922, 1.609428, 25.109023], [1.199628, 1.606693, 33.448625], [1.195462, 1.593963, 41.770761], [4.021269, 0.953319, 25.178161], [4.021389, 0.92702, 33.552423], [4.017132, 0.909866, 41.874794], [3.889859, 1.064663, -0.029894], [1.876562, 4.451823, 25.150346], [1.879208, 4.428534, 33.451443], [1.874687, 4.411127, 41.795332], [4.677274, 3.789338, 25.314112], [4.70097, 3.748861, 33.555241], [4.695181, 3.737548, 41.902811], [4.576215, 3.879463, 0.06666], [0.209818, 5.572271, 27.244971], [0.213038, 5.498897, 35.587218], [0.220145, 5.523461, 43.919118], [2.854255, 2.639496, 27.252539], [2.864429, 2.671749, 35.588561], [2.863097, 2.615227, 43.921209], [1.847866, 0.979856, 29.411843], [1.847141, 0.964862, 37.725693], [1.837731, 0.958567, 46.093735], [4.656058, 1.584161, 29.303308], [4.655099, 1.567764, 37.616127], [4.648224, 1.546687, 45.975795], [1.247419, 3.7918, 29.367052], [1.244321, 3.772851, 37.723271], [1.246524, 3.760383, 46.019629], [4.057856, 4.386428, 29.251402], [4.052279, 4.375752, 37.613705], [4.054754, 4.357394, 45.902167], [5.659532, 5.413611, 23.059001], [5.682744, 5.482518, 31.414754], [5.686383, 5.484717, 39.75218], [5.68374, 5.394771, 48.080765], [3.032313, 2.703695, 31.414471], [3.034992, 2.668866, 39.750837], [3.049529, 2.720039, 48.08292], [0.124172, 5.518486, 25.161313], [0.128799, 5.499277, 33.501933], [0.126199, 5.487126, 41.835895], [2.943797, 2.702112, 25.169498], [2.950299, 2.677777, 33.501933], [2.947182, 2.660501, 41.836291], [2.828833, 2.817291, -0.005605], [0.129951, 5.509956, 29.330599], [0.12821, 5.491807, 37.669699], [0.125509, 5.474595, 46.000141], [2.95037, 2.684009, 29.333076], [2.94971, 2.670307, 37.669699], [2.948635, 2.657096, 46.001002], [2.938303, 5.524171, 27.248563], [2.932079, 5.497494, 35.594315], [2.923241, 5.492184, 43.922776], [0.147575, 2.676573, 27.271923], [0.144617, 2.673562, 35.594391], [0.136972, 2.65, 43.927771], [2.962108, 5.509804, 23.073408], [2.973747, 5.494837, 31.408907], [2.967342, 5.48612, 39.745083], [2.961773, 5.459467, 48.068601], [0.118319, 2.688023, 31.408858], [0.111803, 2.667052, 39.745007], [5.752769, 2.666544, 48.0588]]}}, "run_times": ["r²SCAN relaxation of a strained layer in the DFT code, 4 runs (20 atoms): 52 to 182 s each on 16 vCPUs (AMD EPYC, Intel Xeon).", "r²SCAN bands and permittivity of a strained layer in the DFT code, 2 runs (20 atoms): 93 to 155 s each on 16 vCPUs (AMD EPYC).", "r²SCAN, HSE06, dielectric-dependent hybrid and spin–orbit levels of a strained layer in the DFT code, 2 runs (20 atoms): 181 to 750 s each on 16 vCPUs (AMD EPYC, Intel Xeon).", "r²SCAN relaxation of the superlattice (120 atoms): 225 s on 16 vCPUs (AMD EPYC)."]}